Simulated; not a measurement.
{"formula": "Rb2BaSnO4", "space_group": "I-4", "property": "effective masses", "method": {"name": "r²SCAN without spin–orbit coupling or phonons, as the bare bands' conductivity masses, averaged over each edge's carriers at 300 K", "program": "The DFT code and BoltzTraP2 26.3.1", "known_error": "We have no test on bands as narrow as its holes', whose masses depend strongly on the functional, and whose real carriers often hop as small polarons, while in our tests the electrons' masses of 12 semiconductors were 8% off HSE06's."}, "notes": ["A carrier's mass is the harmonic mean over directions.", "The distance to the next band is the least at one k-point, among the states within 0.1 eV of the edge.", "Spin–orbit coupling on its heavy atoms can change the masses markedly.", "Coordinates of k are in the reciprocal axes of the conventional cell.", "The remaining notes are on the crystal's structure and ground state.", "The gap in r²SCAN is typically 20 to 30% too narrow, by our tests."], "values": {"electron_mass_mₑ": 0.45, "electron_masses_by_direction_mₑ": {"in the ab plane": 0.46, "along c": 0.45}, "electron_density_of_states_mass_mₑ": 0.45, "effective_density_of_conduction_states_at_300_K_per_cm3": 7.5e+18, "conduction_bottom_at": "Γ", "distance_to_the_next_conduction_band_eV": 3.04, "hole_mass_mₑ": 6.9, "hole_masses_by_direction_mₑ": {"in the ab plane": 4.9, "along c": 42}, "hole_density_of_states_mass_mₑ": 15, "effective_density_of_valence_states_at_300_K_per_cm3": 1.5e+21, "valence_top_at": "near k = (0.56, 0, 0)", "distance_to_the_next_valence_band_eV": 0.0}, "structure": {"cell": {"a": 6.432, "c": 8.854}, "sites": [["Rb", "2a", 0, 0, 0], ["Rb", "2c", 0, 0.5, 0.25], ["Ba", "2b", 0, 0, 0.5], ["Sn", "2d", 0, 0.5, 0.75], ["O", "8g", 0.1706, 0.2978, 0.6378]], "relaxed_in": "r²SCAN", "starting_structure": "a calculated one from the Alexandria database"}, "ground_state": {"method": "r²SCAN", "program": "dft", "energy_above_hull_meV_per_atom": 90, "magnetic_order": "none"}, "run_times": {"this_property": ["r²SCAN single point with band energies, 3 runs (8 atoms, 4×4×4 k-mesh): from 10 s (bands at 1 k-point) to 22 s (bands at 115 k-points) on 4 vCPUs (Intel Xeon), summing to 51 s.", "r²SCAN single point with band energies, 3 runs (8 atoms, 4×4×4 k-mesh): from 13 s (bands at 299 k-points) to 13 s (bands at 320 k-points) on 16 vCPUs (Intel Xeon), summing to 39 s.", "BoltzTraP2, band interpolation and Boltzmann transport (8 atoms, 6 bands, 426 irreducible k-points): 6 s on 4 vCPUs (Intel Xeon).", "Together these used 14 vCPU-minutes."]}}